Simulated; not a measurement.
{"material": "amorphous SiO₂/largely crystalline HfO₂ with an oxide layer of 75% Gd and 25% B", "family": "dipole layers between amorphous silica and largely crystalline hafnia", "design": {"dopant": "B", "codopant": "Gd", "share": 75}, "added_cations_1e14_per_cm2": {"B": 1.81, "Gd": 5.44}, "method": "Learned potentials made this structure. NEP89 quenched the two films, and PET-MAD relaxed them, and then, with every mass set to 25 u, melted the middle of the stack at 5000 K, held it at 3200 K for 4.5 ps, cooled it to 1400 K in 9 ps and then to 100 K, and relaxed it. r²SCAN in VASP at 420 eV (PAW, Γ point, dipole correction) then relaxed it for up to 12 steps, towards 0.12 eV/Å. Atoms tagged 0 stayed where the potentials put them, and those tagged 2 moved as one body. A threshold shift is the vacuum step of a blank, which is the same stack with a layer of HfO₂, less this stack's. The learned potential is poor for open 4f shells, so it melted Y in place of Gd, and only the DFT relaxation tells the two apart. There Gd is trivalent, with its 4f electrons held in the core, so their levels are left out of the gap. Our DFT code has no PAW file of Eu, Gd or Yb with 4f in the core, so VASP calculated these cells. The undoped ones are our DFT code's.", "check_against_measurements": "This method missed its check: for six elements, differences between mean shifts were 0.32 V off, where 0.25 was allowed and predicting no change gives 0.44. That supports a large change's direction, and not its size. The other quantities are unchecked. No measured shift was compared for B. Measured with Gd alone, in other stacks: about −0.35 V from a cap of unknown dose, though +0.11 V without the gate's silicon overlayer (Caraveo-Frescas et al., Applied Physics Letters, 2012).", "limits": "There is no silicon channel, gate metal or fixed charge, and the layer was put at the interface by hand. The potentials have no explicit long-range electrostatics. PET-MAD's energies favour large dipoles more than r²SCAN's do, so it probably exaggerates differences between layers. The slab's free faces can set its gap. The melt's height is fixed by an assumed volume for each oxide, which the added thickness mostly repeats.", "note": "This is one small glass. Its step scatters from glass to glass by 0.6 to 1.2 V, depending on the layer, so only the mean of many is a prediction. A state's shares are of its weight inside VASP's PAW spheres, and another division would give other shares.", "zero_of_the_shifts": "The blank only adds HfO₂ to HfO₂, which should shift nothing, yet its vacuum step lies 0.26 ± 0.05 V from that of the stack with no layer, for an unknown cause. So the zero of these shifts is unsure by about that much, and those from the blank were mostly more negative than the measured ones.", "threshold_shift_of_all_cells_V": {"mean": -0.361, "standard_error": 0.087, "cells": 128, "mean_from_the_stack_with_no_layer": -0.096}, "r2SCAN": {"vacuum_step_hafnia_less_silica_eV": -0.441, "slab_gap_eV": 4.133, "highest_filled_state_shares": {"Si": 0.01, "O": 0.87, "Hf": 0.03, "Gd": 0.09, "B": 0.0}, "lowest_empty_state_shares": {"Si": 0.0, "O": 0.12, "Hf": 0.87, "Gd": 0.01, "B": 0.0}, "threshold_shift_V": -1.16, "largest_force_left_eV_per_angstrom": 0.187, "dopants": {"B": {"effective_coordination_number": 2.96, "oxygen_bond_angstrom": 1.369, "share_of_its_oxygens_on_Si": 0.17, "share_of_its_oxygens_on_Hf": 0.67}, "Gd": {"effective_coordination_number": 5.2, "oxygen_bond_angstrom": 2.299, "share_of_its_oxygens_on_Si": 0.44, "share_of_its_oxygens_on_Hf": 0.63}}, "Si_O_Si_bridges": 42, "oxygens_on_one_Si": 12, "O_O_bonds": 0}, "structure_from_the_learned_potentials": {"cell_angstrom": [10.5, 10.5, 29.0], "elements": "Si Si Si Si O Si O O O O O O O O Si O Si O O O O Si Si O Si O Si Si O Si O Si O O Si O O Si Si O Si O O O Si O Si O O O O O O O O Si O O O Si O O O O O O Si O O O Si O O O O Hf Hf Hf O O Hf O Hf O Hf O O Hf O O Hf Hf O O Hf Hf O O Hf Hf O O O O Hf O O Hf O Hf O O Hf O O O O O O O Hf O O O O Hf Hf O O O O O Hf Hf O O O O O O O O Hf Hf O O Gd Gd Gd O B O O Gd B O O Gd O O O Gd O O", "tags": "10110101010010101001100110010000001010010001110011011111001011010101111012222222211112211112212111111122111221212121221211121121221112221212222211111111111111111111", "positions_angstrom": [[6.995, 2.911, 10.965], [0.029, 0.477, 6.207], [1.567, 3.781, 10.722], [1.454, 1.044, 9.902], [0.359, 4.674, 5.568], [7.145, 10.477, 10.461], [9.82, 3.483, 7.59], [9.285, 3.232, 13.979], [0.684, 6.24, 7.778], [7.355, 1.351, 11.211], [0.181, 1.954, 5.556], [3.672, 9.9, 7.859], [10.196, 7.14, 10.356], [10.15, 7.222, 5.579], [4.556, 3.876, 9.488], [7.643, 7.976, 5.657], [10.357, 6.014, 9.174], [6.54, 6.491, 7.455], [8.519, 3.264, 5.287], [5.748, 10.4, 9.63], [1.225, 6.868, 12.533], [5.299, 6.483, 8.467], [2.772, 0.63, 7.258], [1.736, 3.99, 12.296], [8.375, 9.35, 12.956], [7.267, 3.893, 7.509], [9.726, 9.904, 8.728], [2.151, 7.839, 13.434], [4.418, 3.445, 7.958], [9.18, 8.419, 6.083], [9.658, 9.838, 5.408], [4.358, 3.107, 6.388], [4.987, 6.878, 5.376], [2.139, 1.494, 8.486], [10.204, 6.888, 11.994], [1.559, 10.446, 6.416], [4.518, 10.142, 12.752], [0.732, 6.16, 6.148], [6.57, 6.749, 5.867], [5.29, 7.977, 9.061], [3.713, 6.039, 6.039], [9.44, 8.628, 7.702], [3.912, 6.239, 7.643], [7.926, 4.484, 16.19], [4.531, 9.4, 9.196], [2.056, 9.28, 12.67], [8.556, 4.02, 8.464], [9.779, 0.637, 7.652], [6.813, 3.681, 12.339], [9.655, 5.512, 12.653], [2.232, 6.563, 5.646], [0.747, 2.395, 10.403], [5.278, 5.36, 9.621], [7.198, 8.829, 14.053], [8.158, 3.36, 9.884], [9.456, 4.348, 16.806], [7.074, 5.351, 5.216], [8.817, 5.601, 8.787], [7.268, 9.379, 11.688], [9.993, 3.36, 5.979], [3.656, 7.174, 13.329], [2.577, 0.793, 11.047], [3.708, 4.437, 5.691], [0.529, 10.192, 9.678], [3.584, 1.677, 6.299], [3.098, 3.872, 10.158], [7.146, 3.866, 5.885], [5.535, 2.861, 10.23], [3.679, 9.065, 10.555], [8.377, 10.048, 9.551], [3.215, 10.044, 11.847], [5.812, 2.971, 5.654], [2.502, 4.149, 17.84], [0.639, 6.643, 23.731], [7.642, 6.643, 23.724], [4.142, 0.024, 22.253], [5.891, 2.689, 23.354], [7.642, 0.026, 22.255], [5.892, 4.159, 21.961], [9.394, 6.688, 21.768], [9.391, 2.688, 23.36], [7.174, 1.664, 15.495], [6.629, 6.278, 16.798], [7.34, 2.564, 19.493], [1.353, 8.75, 19.447], [5.893, 6.687, 21.768], [9.392, 4.16, 21.97], [0.552, 4.146, 13.948], [9.979, 8.244, 19.233], [4.214, 5.244, 20.15], [8.141, 9.309, 18.436], [7.642, 5.274, 22.251], [7.638, 3.836, 23.781], [0.582, 5.599, 20.17], [0.642, 5.276, 22.256], [6.114, 3.153, 16.282], [4.39, 2.63, 19.772], [7.93, 6.992, 15.354], [2.586, 3.131, 16.101], [2.5, 1.688, 19.687], [1.732, 7.918, 14.963], [4.376, 2.66, 15.416], [2.388, 1.44, 21.771], [2.39, 9.412, 21.97], [9.364, 1.873, 19.242], [1.015, 0.062, 20.099], [2.514, 1.308, 17.588], [0.64, 0.026, 22.257], [5.893, 1.436, 21.771], [5.896, 4.056, 19.714], [2.388, 6.69, 21.773], [0.711, 2.596, 19.637], [4.142, 5.275, 22.252], [2.55, 4.663, 14.819], [4.143, 6.641, 23.726], [5.772, 4.942, 15.18], [9.391, 9.411, 21.965], [4.142, 3.834, 23.779], [3.983, 0.122, 20.062], [5.892, 9.408, 21.964], [5.823, 0.918, 19.48], [7.72, 0.027, 20.087], [7.57, 5.237, 20.176], [0.641, 1.394, 23.732], [5.84, 4.664, 17.832], [9.162, 6.334, 19.605], [2.391, 2.688, 23.357], [5.587, 1.694, 17.615], [7.64, 9.085, 23.781], [0.638, 9.086, 23.782], [7.707, 7.257, 18.321], [9.604, 5.257, 18.1], [2.392, 5.337, 19.363], [2.39, 7.939, 23.358], [4.142, 9.083, 23.78], [0.642, 3.836, 23.784], [9.354, 0.344, 18.005], [7.642, 1.393, 23.73], [2.47, 7.16, 18.614], [4.141, 1.392, 23.726], [2.392, 4.161, 21.968], [9.391, 1.439, 21.774], [5.892, 7.937, 23.354], [9.39, 7.937, 23.354], [1.844, 9.503, 17.682], [0.682, 4.871, 9.949], [5.462, 8.121, 12.441], [9.381, 1.492, 15.197], [5.843, 10.475, 16.172], [6.206, 9.818, 18.211], [7.731, 8.321, 15.274], [0.018, 4.911, 15.747], [7.902, 9.246, 16.26], [3.101, 7.843, 16.536], [2.68, 0.014, 17.181], [9.114, 0.092, 13.546], [6.106, 6.206, 12.825], [7.775, 5.011, 13.755], [9.539, 2.789, 17.3], [9.342, 8.115, 12.612], [1.067, 2.396, 15.026], [4.372, 4.998, 13.54], [3.646, 10.058, 16.349], [5.243, 7.572, 16.398]]}, "structure_after_r2SCAN": {"cell_angstrom": [10.5, 10.5, 29.0], "elements": "Si Si Si Si O Si O O O O O O O O Si O Si O O O O Si Si O Si O Si Si O Si O Si O O Si O O Si Si O Si O O O Si O Si O O O O O O O O Si O O O Si O O O O O O Si O O O Si O O O O Hf Hf Hf O O Hf O Hf O Hf O O Hf O O Hf Hf O O Hf Hf O O Hf Hf O O O O Hf O O Hf O Hf O O Hf O O O O O O O Hf O O O O Hf Hf O O O O O Hf Hf O O O O O O O O Hf Hf O O Gd Gd Gd O B O O Gd B O O Gd O O O Gd O O", "tags": "10110101010010101001100110010000001010010001110011011111001011010101111012222222211112211112212111111122111221212121221211121121221112221212222211111111111111111111", "positions_angstrom": [[6.966, 2.86, 10.901], [0.029, 0.477, 6.207], [1.553, 3.846, 10.741], [1.433, 1.102, 9.904], [0.359, 4.674, 5.568], [7.098, 10.455, 10.363], [9.82, 3.483, 7.59], [8.967, 3.198, 13.831], [0.684, 6.24, 7.778], [7.317, 1.303, 11.15], [0.181, 1.954, 5.556], [3.672, 9.9, 7.859], [10.08, 7.224, 10.26], [10.15, 7.222, 5.579], [4.551, 3.869, 9.49], [7.643, 7.976, 5.657], [10.342, 6.051, 9.157], [6.54, 6.491, 7.455], [8.519, 3.264, 5.287], [5.793, 10.439, 9.401], [0.989, 6.907, 12.409], [5.299, 6.483, 8.467], [2.772, 0.63, 7.258], [1.658, 4.062, 12.33], [8.082, 9.301, 12.837], [7.267, 3.893, 7.509], [9.726, 9.904, 8.728], [1.815, 7.943, 13.33], [4.418, 3.445, 7.958], [9.18, 8.419, 6.083], [9.658, 9.838, 5.408], [4.358, 3.107, 6.388], [4.987, 6.878, 5.376], [2.139, 1.494, 8.486], [9.972, 6.891, 11.88], [1.559, 10.446, 6.416], [4.297, 10.223, 13.004], [0.732, 6.16, 6.148], [6.57, 6.749, 5.867], [5.207, 7.957, 9.11], [3.713, 6.039, 6.039], [9.44, 8.628, 7.702], [3.912, 6.239, 7.643], [7.389, 4.481, 16.011], [4.539, 9.431, 9.186], [1.876, 9.329, 12.472], [8.556, 4.02, 8.464], [9.779, 0.637, 7.652], [6.746, 3.648, 12.233], [9.412, 5.49, 12.46], [2.232, 6.563, 5.646], [0.731, 2.472, 10.374], [5.296, 5.336, 9.594], [6.878, 8.758, 13.875], [8.156, 3.324, 9.857], [8.929, 4.449, 16.585], [7.074, 5.351, 5.216], [8.817, 5.601, 8.787], [7.003, 9.332, 11.551], [9.993, 3.36, 5.979], [3.307, 7.252, 13.445], [2.555, 0.914, 11.067], [3.708, 4.437, 5.691], [0.533, 10.234, 9.67], [3.584, 1.677, 6.299], [3.108, 3.914, 10.22], [7.146, 3.866, 5.885], [5.517, 2.79, 10.148], [3.78, 9.244, 10.635], [8.407, 10.011, 9.583], [3.134, 10.17, 11.914], [5.812, 2.971, 5.654], [1.946, 3.991, 17.78], [0.014, 6.726, 23.407], [7.017, 6.725, 23.4], [3.517, 0.107, 21.929], [5.266, 2.771, 23.03], [7.016, 0.109, 21.931], [5.266, 4.242, 21.637], [8.769, 6.77, 21.444], [8.766, 2.771, 23.036], [6.693, 1.743, 15.302], [6.095, 6.35, 16.595], [6.687, 2.631, 19.103], [0.818, 8.805, 19.216], [5.268, 6.769, 21.444], [8.767, 4.242, 21.646], [0.183, 4.161, 13.855], [9.438, 8.348, 18.961], [3.599, 5.315, 19.858], [7.574, 9.436, 18.172], [7.017, 5.356, 21.927], [7.012, 3.919, 23.457], [-0.055, 5.668, 19.888], [0.017, 5.358, 21.932], [5.617, 3.24, 16.048], [3.822, 2.692, 19.477], [7.544, 7.023, 15.306], [2.225, 3.114, 15.978], [1.888, 1.817, 19.38], [1.182, 8.117, 14.773], [3.934, 2.898, 14.947], [1.763, 1.522, 21.447], [1.765, 9.495, 21.646], [8.765, 1.952, 19.017], [0.411, 0.121, 19.792], [1.935, 1.323, 17.33], [0.014, 0.109, 21.933], [5.268, 1.519, 21.447], [5.289, 4.142, 19.442], [1.763, 6.773, 21.449], [0.083, 2.658, 19.433], [3.516, 5.357, 21.928], [2.033, 4.802, 14.915], [3.518, 6.724, 23.402], [5.325, 5.095, 15.031], [8.765, 9.493, 21.641], [3.517, 3.916, 23.455], [3.372, 0.21, 19.742], [5.267, 9.491, 21.64], [5.186, 1.02, 19.109], [7.099, 0.136, 19.787], [6.982, 5.302, 19.865], [0.016, 1.476, 23.407], [5.249, 4.754, 17.576], [8.555, 6.473, 19.326], [1.766, 2.771, 23.033], [4.807, 1.802, 17.218], [7.015, 9.167, 23.457], [0.013, 9.169, 23.458], [7.087, 7.422, 18.151], [9.024, 5.478, 17.782], [1.76, 5.37, 19.138], [1.765, 8.021, 23.034], [3.517, 9.166, 23.456], [0.016, 3.919, 23.46], [8.804, 0.471, 17.735], [7.016, 1.476, 23.406], [1.848, 7.145, 18.332], [3.516, 1.474, 23.402], [1.766, 4.243, 21.644], [8.766, 1.522, 21.45], [5.267, 8.019, 23.03], [8.765, 8.02, 23.03], [1.396, 9.506, 17.476], [0.703, 4.971, 9.979], [5.164, 8.053, 12.412], [8.933, 1.467, 15.14], [5.284, 10.526, 15.704], [5.678, 10.002, 17.821], [7.362, 8.345, 15.15], [-0.618, 5.053, 15.437], [7.496, 9.346, 16.045], [2.627, 7.846, 16.299], [2.152, 0.038, 16.916], [8.79, 0.052, 13.436], [5.656, 6.071, 12.615], [7.46, 5.068, 13.651], [9.074, 2.927, 17.138], [9.05, 8.064, 12.507], [0.715, 2.459, 14.918], [3.82, 4.92, 13.475], [3.083, 10.134, 16.022], [4.835, 7.737, 16.117]]}, "run_times": ["melt and quench of 2 cells with the learned potential PET-MAD, 64 runs (164 atoms): 2,567 to 9,556 s each on 4 vCPUs (AMD EPYC, Intel Xeon).", "r²SCAN relaxation in VASP, 128 runs (164 atoms): 756 to 5,720 s each on 16 vCPUs (AMD EPYC, Intel Xeon).", "HSE06 single point in VASP, 4 runs (164 atoms): 1,456 to 2,248 s each on 16 vCPUs (AMD EPYC, Intel Xeon)."]}